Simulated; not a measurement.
{"material": "rock-salt MgO, as a (111) film at +1% biaxial strain", "wanted": "its permittivity, soft modes and gap, as a capacitor's dielectric", "series": ["rock-salt MgO, as a (hkl) film at +1% biaxial strain: the film's plane changes", "rock-salt MgO, as a (111) film under biaxial strain: the strain changes"], "method": "Plane-wave PAW DFT in VASP 6.6.1 (a patched build, r10), at 0 K and without spin, in a neutral periodic cell, Mg₈O₈. It has a cutoff of 600 eV, mostly the GW potentials, a correction for Pulay stress, and 32 k-points, moved a quarter of a step off Γ. The learned potential PET-MAD searched for distortions from 33 shaken starts, and PBEsol relaxed its lowest minimum. Each functional relaxed the atoms and the lattice itself, and went on downhill wherever a vibration at Γ was unstable, alone or with a strain, whose stiffness was taken from the learned potential. So only distortions with this cell's period were tried. The film is a bulk cell with no surfaces, which can stretch and shear out of its plane. Its strain is counted from the stress-free cell's lattice in the same functional, made cubic at its own volume, and is positive in tension. Force constants are by central differences: along all 45 directions in PBEsol, and along the soft and polar ones (3 in r²SCAN+rVV10 and 3 in the LDA) in the others, with PBEsol's between the rest. Optical permittivities and Born charges are by perturbation theory, which VASP doesn't have for meta-GGAs. So each permittivity that is labelled r²SCAN+rVV10 has that functional's structure and forces, but PBEsol's optical part and Born charges on that structure. For fields of 1 MV/cm, the atoms are relaxed at fixed strain under the field's forces on their zero-field Born charges, with the symmetry that the field leaves. Gaps are on a finer mesh through Γ. A hybrid's is for the r²SCAN+rVV10 structure, as PBEsol's gap there plus the hybrid's change from it on a coarse mesh. The dielectric-dependent hybrid is PBE0 with its share of exact exchange set to 1 over PBEsol's mean optical permittivity there. G₀W₀'s gap is likewise PBEsol's plus its change, from PBEsol's orbitals in the primitive cell, with full-frequency screening and the basis extrapolated from cutoffs of 250 and 400 eV.", "definitions": "Permittivities are relative and at fixed strain, for one domain with classical ions at 0 K, and have no part from moving walls, hopping defects or carriers. a, b and c are the conventional axes of the ideal rock-salt structure, as this cell deforms them. Where it shears them, values along a, b and c are along the three perpendicular directions that lie nearest to them. A mean is a third of the trace. A numerical range is for every force constant being 0.1 eV/Å² stiffer or softer, and a permittivity is given as over a value where a direction that carries a dipole is too flat to resolve. The permittivity between two fields is the change in electric displacement over the change in field, each applied to the relaxed cell. An axis's soft mode is the lowest transverse vibration that gives at least a tenth of the ions' permittivity along it, or else the one that gives most. Where several give about a tenth, a slight change in the forces can change which that is. Even with no strain, a film's plane can split equal vibrations, and so their share. A negative frequency is an imaginary one. A polar distortion is one that allows a polarisation which the ions on their ideal sites wouldn't, and may be only a dopant's off-centring. Shifts are from the nearest ideal sites, less the anions' mean shift. Their polarisation has no part from the electrons, and includes that of the atoms that move around a dopant or vacancy, which isn't ferroelectricity. Space groups hold within 0.012 Å, and coordinations are Hoppe's effective ones. A cell's framework is the bonds of the cations on Mg's sites, up to 1.3 times each one's mean length. The cell counts as its phase while it keeps most of the ideal framework's bonds, gains few others, and keeps roughly its shape, so it may be tilted, distorted, or rebuilt around a dopant.", "known_errors": ["Against measurements, where the first method is judged by marks that were set beforehand. In these checks alone, a cell with any polar distortion counts as having a 1/ε of 0, since none of the measured crystals is ferroelectric.", "1/ε of rock-salt oxides at room temperature, in r²SCAN+rVV10, PBEsol and the LDA: 4 values are off by a mean 20%, 32% and 29%, or with signs −18%, −32% and −27% (mark 20%). That passes.", "1/ε between undoped oxides or their axes, in r²SCAN+rVV10, PBEsol and the LDA: 20 changes are off by 23%, 24% and 26% of their mean size (mark 50%); the sign is right in 20, 20 and 20 of 20 (mark 80%). That passes. Scored again afterwards, with each polar cell's own permittivity: 20 changes are off by 24%, 26% and 26% of their mean size; the sign is right in 20, 19 and 20 of 20.", "Anatase's soft mode under strain, with no measurement on strained rutile, in r²SCAN+rVV10, PBEsol and the LDA: 3 changes are off by 113%, 121% and 62% of their mean size (mark 50%); the sign is right in 3, 3 and 3 of 3 (mark 100%). That misses.", "The permittivity in a field has no check against measurements for such oxides.", "Undoped oxides' soft modes at room temperature, in r²SCAN+rVV10, PBEsol and the LDA: 11 values are off by a mean 17%, 27% and 15%, or with signs −14%, −27% and −9% (mark 15%). That misses.", "Lattice constants from rutile to RuO₂, IrO₂ and SnO₂, in r²SCAN+rVV10, PBEsol and the LDA: 6 changes are off by 10%, 17% and 16% of their mean size (mark 20%); the sign is right in 6, 6 and 6 of 6 (mark 100%). That passes.", "Undoped oxides' lattice constants at room temperature, in r²SCAN+rVV10, PBEsol and the LDA: 12 values are off by a mean 0.2%, 0.3% and 1.2%, or with signs −0.2%, −0.3% and −1.2% (mark 0.5%). That passes.", "Undoped oxides' optical permittivity, which for the first method is PBEsol's on its structure, in r²SCAN+rVV10, PBEsol and the LDA: 7 values are off by a mean 15%, 16% and 15%, or with signs 15%, 16% and 15% (mark 10%). That misses.", "Undoped oxides' gaps, mostly optical ones, in HSE06, the dielectric-dependent hybrid, r²SCAN+rVV10, PBEsol and the LDA: 18 values are off by a mean 8%, 6%, 29%, 42% and 40%, or with signs −2.6%, 3.0%, −29%, −42% and −40% (mark 10%); 11 changes are off by 38%, 20%, 38%, 48% and 43% of their mean size (mark 50%); the sign is right in 10, 11, 10, 9 and 10 of 11 (mark 80%). That passes.", "Measured films of about Mg₁₃Be₃O₁₆ have a permittivity of 18 (Lee and others), nearly twice MgO's, which this method misses: r²SCAN+rVV10 gives about 9.6, against MgO's 9.5.", "A finer k-mesh moved a soft mode's force constant by up to 0.1 eV/Å² in rutile, anatase and SrTiO₃, which is about 3% of a permittivity of 100, and 30% of one of 1,000. Equivalent axes can differ by as much. Four cases were repeated whole on finer meshes, which moved their gaps by under 1%.", "In the first 63 repeats in Quantum ESPRESSO, with other potentials, PBEsol's 1/ε differed by a median 3%. Soft crystals differed more: KTaO₃'s permittivity was about 330 here and 2,500 there, and BaO's 109 and 75.", "The learned potential slightly favours polar forms. Of the first 135 cells that were searched again from another seed, two ended lower, by 1 and 4 meV per formula unit. "], "static_permittivity_normal_to_the_film": {"r²SCAN+rVV10": 9.88, "PBEsol": 10.6, "LDA": 9.86}, "static_permittivity_along_a_b_c": {"r²SCAN+rVV10": [9.91, 9.91, 9.91], "PBEsol": [10.6, 10.6, 10.6], "LDA": [9.88, 9.88, 9.88]}, "mean_static_permittivity": {"r²SCAN+rVV10": 9.91, "PBEsol": 10.6, "LDA": 9.88}, "optical_permittivity_along_a_b_c": {"PBEsol on the r²SCAN+rVV10 structure": [3.17, 3.17, 3.17], "PBEsol": [3.2, 3.2, 3.2], "LDA": [3.13, 3.13, 3.13]}, "normal to the film": {"static_permittivity's_numerical_range": {"r²SCAN+rVV10": [9.82, 9.94], "PBEsol": [10.5, 10.7], "LDA": [9.8, 9.92]}, "permittivity_between_fields_of_±1_MV_per_cm": {"r²SCAN+rVV10": 9.9, "PBEsol": 10.6, "LDA": 9.82}, "polarisation_gained_in_each_field_uC_per_cm2": {"r²SCAN+rVV10": [0.79, 0.79], "PBEsol": [0.85, 0.85], "LDA": [0.78, 0.78]}, "energy_stored_in_each_field_J_per_cm3": {"r²SCAN+rVV10": [0.39, 0.39], "PBEsol": [0.42, 0.42], "LDA": [0.39, 0.39]}}, "soft_mode_along_a_b_c_per_cm": {"r²SCAN+rVV10": [396, 396, 396], "PBEsol": [375, 375, 375], "LDA": [397, 397, 397]}, "its_share_of_the_ions'_permittivity": {"r²SCAN+rVV10": [0.33, 0.33, 0.33], "PBEsol": [0.33, 0.33, 0.33], "LDA": [0.33, 0.33, 0.33]}, "the_cell's_lowest_and_highest_optical_vibration_per_cm": {"PBEsol": [262, 550]}, "gap_eV": {"r²SCAN+rVV10": 5.51, "PBEsol": 4.42, "LDA": 4.81, "HSE06": 6.42, "dielectric-dependent hybrid": 7.84, "G₀W₀": 7.53}, "dielectric-dependent_hybrid's_share_of_exact_exchange": 0.315, "space_group": {"r²SCAN+rVV10": "R-3m", "PBEsol": "R-3m", "LDA": "R-3m"}, "a_b_c_A": {"r²SCAN+rVV10": [4.21, 4.21, 4.21], "PBEsol": [4.234, 4.234, 4.234], "LDA": [4.184, 4.184, 4.184]}, "angles_deg": {"r²SCAN+rVV10": [90.5, 90.5, 90.5], "PBEsol": [90.5, 90.5, 90.5], "LDA": [90.5, 90.5, 90.5]}, "volume_per_formula_unit_A3": {"r²SCAN+rVV10": 18.65, "PBEsol": 18.97, "LDA": 18.31}, "mean_polar_shift_of_Mg_along_a_b_c_A": {"r²SCAN+rVV10": [0.0, 0.0, 0.0], "PBEsol": [0.0, 0.0, 0.0], "LDA": [0.0, 0.0, 0.0]}, "as_a_film": {"normal_along_a_b_c": [0.58, 0.58, 0.58], "mean_stress_in_the_plane_GPa": {"r²SCAN+rVV10": 4.1, "PBEsol": 3.8, "LDA": 4.1}, "energy_over_the_stress-free_cell_meV_per_formula_unit": {"r²SCAN+rVV10": 4.9, "PBEsol": 4.5, "LDA": 4.7}}, "what_explains_them_in_r²SCAN+rVV10": {"by_element": {"Mg": {"mean_bond_A": 2.105, "shortest_bond_A": 2.105, "coordination": 6.0, "largest_shift_A": 0.0, "mean_PBEsol_born_charge_along_a_b_c_e": [1.97, 1.97, 1.97]}, "O": {"largest_shift_A": 0.0, "mean_PBEsol_born_charge_along_a_b_c_e": [-1.97, -1.97, -1.97]}}, "framework's_bonds": {"ideal": 48, "lost": 0, "new": 0}, "valence_edge": {"over_the_mean_potential_at_the_oxygen_cores_eV": 121.38, "elements'_shares": {"O": 0.98}}, "conduction_edge": {"over_the_mean_potential_at_the_oxygen_cores_eV": 126.89, "elements'_shares": {"O": 0.51, "Mg": 0.49}}}, "changes": {"from": "rock-salt MgO, as a (111) film at 0% biaxial strain", "1000 over the static permittivity normal to the film": {"r²SCAN+rVV10": -4.6, "PBEsol": -4.6, "LDA": -4.8, "methods_agree_on_the_sign": "yes"}, "1000 over the mean static permittivity": {"r²SCAN+rVV10": -4.9, "PBEsol": -5.0, "LDA": -5.0, "methods_agree_on_the_sign": "yes"}, "the permittivity between fields of ±1 MV/cm normal to the film": {"r²SCAN+rVV10": 0.41, "PBEsol": 0.5, "LDA": 0.4, "methods_agree_on_the_sign": "yes"}, "the gap, in eV": {"r²SCAN+rVV10": -0.24, "PBEsol": -0.23, "LDA": -0.24, "HSE06": -0.24, "dielectric-dependent hybrid": -0.27, "methods_agree_on_the_sign": "yes"}}, "second_code": {"method": "PBEsol in Quantum ESPRESSO 7.5, with PseudoDojo's norm-conserving potentials at 100 Ry, on VASP's PBEsol structure and k-points. It has its own optical permittivity, Born charges and forces, with the ions free only along VASP's responses to fields. A negative inverse means that this structure is unstable there.", "1000_over_each_principal_static_permittivity": {"VASP": [93.9, 93.9, 94.3], "Quantum ESPRESSO": [91.8, 91.8, 92.2]}, "mean_optical_permittivity": {"VASP": 3.2, "Quantum ESPRESSO": 3.25}, "its_pressure_less_VASP's_GPa": 0.4}, "r²SCAN+rVV10_structure": {"cell_A": [[4.191, 4.191, -0.038], [4.191, -0.038, 4.191], [4.229, 0.0, -4.229]], "fractional_positions": {"Mg": "0.0000 0.0000 0.5000; 0.0000 0.0000 0.0000; 0.0000 0.5000 0.0000; 0.5000 0.0000 0.0000; 0.5000 0.0000 0.5000; 0.0000 0.5000 0.5000; 0.5000 0.5000 0.0000; 0.5000 0.5000 0.5000", "O": "0.0000 0.2500 0.2500; 0.5000 0.2500 0.7500; 0.0000 0.2500 0.7500; 0.5000 0.7500 0.2500; 0.0000 0.7500 0.7500; 0.5000 0.2500 0.2500; 0.0000 0.7500 0.2500; 0.5000 0.7500 0.7500"}}, "run_times": ["a search with the learned potential PET-MAD, 2 runs (16 atoms): 26 to 27 s each on 16 vCPUs (AMD EPYC).", "PBEsol permittivity and Born charges by perturbation theory in Quantum ESPRESSO (16 atoms): 506 s on 16 vCPUs (Intel Xeon).", "PBEsol forces on displaced atoms in Quantum ESPRESSO, 3 runs (16 atoms): 129 to 148 s each on 16 vCPUs (AMD EPYC, Intel Xeon)."]}